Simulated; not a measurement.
{"series": "Responses to fields and strains: ZrO2 with 2 Ca on cation sites and 2 anion vacancies, in a cell of 32 formula units, as a (001) film", "what_changes": "the strain", "about": "These values are gathered from the members' own records, and the series may have further members that aren't given here. A pair of members is compared in the methods that have both. The methods disagree on it if two put it in opposite orders, each by more than any stated margin, and it's otherwise too close to tell if one is within that margin. Signs are counted likewise. A percentage is null where the mean size is within the margin. Agreement between methods doesn't show that they're right.", "quantities": [{"quantity": "the polar phase's static permittivity normal to the film", "methods_and_checks": ["DFT, for one domain at 0 K, from structures that the learned potential PET-MAD proposed. Each functional has its own relaxations. Against measurements, the static permittivity of stress-free cells in r²SCAN+rVV10 had errors of −31 to +145% (8 values) in HfO2 and its alloys and −11 to +27% (6 values) in ZrO2 and its alloys."], "members": [{"member": "-2%", "note": "No value in r²SCAN+rVV10. It relaxed to a structure nearer to the cubic phase."}, {"member": "0%", "note": "In every method the polar cell lies 41 to 42% of the way from the pure phase to the tetragonal phase, so its piezoelectric constants can be far from an undistorted one's.", "r²SCAN+rVV10": 38.8, "r²SCAN": 39.1, "PBEsol": 38.7}, {"member": "2%", "note": "In every method the polar cell lies 41 to 44% of the way from the pure phase to the tetragonal phase, so its piezoelectric constants can be far from an undistorted one's. The polar phase's ions don't respond linearly to fields of ±1 MV/cm in r²SCAN+rVV10, so its linear values may hold only for much smaller ones.", "r²SCAN+rVV10": 84.0, "r²SCAN": 89.1, "PBEsol": 56.8}], "agreement": {"margin": 0.6, "all methods": {"on_each_member's_sign": {"agree": 2, "disagree": 0}, "on_each_pair's_order": {"agree": 1, "disagree": 0}}, "r²SCAN against r²SCAN+rVV10": {"on_each_member's_sign": {"agree": 2, "disagree": 0}, "on_each_pair's_order": {"agree": 1, "disagree": 0}, "mean_difference": 2.7, "mean_absolute_difference_as_percent_of_the_mean_size": 4.4, "mean_absolute_difference_in_changes_between_members_as_percent_of_their_mean_size": 10.6}, "PBEsol against r²SCAN+rVV10": {"on_each_member's_sign": {"agree": 2, "disagree": 0}, "on_each_pair's_order": {"agree": 1, "disagree": 0}, "mean_difference": -13.6, "mean_absolute_difference_as_percent_of_the_mean_size": 22.2, "mean_absolute_difference_in_changes_between_members_as_percent_of_their_mean_size": 60.0}}}, {"quantity": "the polar phase's e33, in C/m²", "methods_and_checks": ["DFT, for one domain at 0 K, from structures that the learned potential PET-MAD proposed. Each functional has its own relaxations. Signs are for an axis along the polarisation, as counted from the fluorite structure. This quantity wasn't checked against measurements in HfO2 or ZrO2."], "members": [{"member": "-2%", "note": "No value in r²SCAN+rVV10. It relaxed to a structure nearer to the cubic phase."}, {"member": "0%", "note": "In every method the polar cell lies 41 to 42% of the way from the pure phase to the tetragonal phase, so its piezoelectric constants can be far from an undistorted one's.", "r²SCAN": 0.16, "PBEsol": 0.17}, {"member": "2%", "note": "In every method the polar cell lies 41 to 44% of the way from the pure phase to the tetragonal phase, so its piezoelectric constants can be far from an undistorted one's. The polar phase's ions don't respond linearly to fields of ±1 MV/cm in r²SCAN+rVV10, so its linear values may hold only for much smaller ones.", "r²SCAN": -2.5, "PBEsol": -1.38}]}, {"quantity": "the polar phase's d33 with its plane clamped, in pm/V", "methods_and_checks": ["DFT, for one domain at 0 K, from structures that the learned potential PET-MAD proposed. Each functional has its own relaxations. Signs are for an axis along the polarisation, as counted from the fluorite structure. This quantity wasn't checked against measurements in HfO2 or ZrO2."], "members": [{"member": "-2%", "note": "No value in r²SCAN+rVV10. It relaxed to a structure nearer to the cubic phase."}, {"member": "0%", "note": "In every method the polar cell lies 41 to 42% of the way from the pure phase to the tetragonal phase, so its piezoelectric constants can be far from an undistorted one's.", "r²SCAN": 0.45, "PBEsol": 0.48}, {"member": "2%", "note": "In every method the polar cell lies 41 to 44% of the way from the pure phase to the tetragonal phase, so its piezoelectric constants can be far from an undistorted one's. The polar phase's ions don't respond linearly to fields of ±1 MV/cm in r²SCAN+rVV10, so its linear values may hold only for much smaller ones.", "r²SCAN": -8.52, "PBEsol": -4.37}]}, {"quantity": "the tetragonal phase's static permittivity normal to the film, with its fourfold axis along the film's normal", "methods_and_checks": ["DFT, for one domain at 0 K, from structures that the learned potential PET-MAD proposed. Each functional has its own relaxations. Against measurements, the static permittivity of stress-free cells in r²SCAN+rVV10 had errors of −31 to +145% (8 values) in HfO2 and its alloys and −11 to +27% (6 values) in ZrO2 and its alloys."], "members": [{"member": "-2%", "r²SCAN+rVV10": 22.0, "r²SCAN": 22.3, "PBEsol": 23.7}, {"member": "0%", "note": "In every method the tetragonal cell has distorted with the cell's own period, and only 36 to 44% of the Hf and Zr that could have eight bonds keep them. That can halve its permittivity.", "r²SCAN": 30.0, "PBEsol": 30.8}]}, {"quantity": "the monoclinic phase's static permittivity normal to the film, with its long axis (when stress-free) along the film's normal and its twofold axis in the film's plane", "methods_and_checks": ["DFT, for one domain at 0 K, from structures that the learned potential PET-MAD proposed. Each functional has its own relaxations. Against measurements, the static permittivity of stress-free cells in r²SCAN+rVV10 had errors of −31 to +145% (8 values) in HfO2 and its alloys and −11 to +27% (6 values) in ZrO2 and its alloys."], "members": [{"member": "-2%", "note": "In r²SCAN+rVV10 the monoclinic cell lies 30% of the way from the pure phase to the tetragonal phase, so its permittivity can be far from an undistorted one's.", "r²SCAN+rVV10": 16.5, "r²SCAN": 16.5, "PBEsol": 16.9}, {"member": "0%", "r²SCAN+rVV10": 16.4, "r²SCAN": 16.8, "PBEsol": 17.0}], "agreement": {"margin": 0.2, "all methods": {"on_each_member's_sign": {"agree": 2, "disagree": 0}, "on_each_pair's_order": {"agree": 0, "disagree": 0, "too_close_to_tell": 1}}, "r²SCAN against r²SCAN+rVV10": {"on_each_member's_sign": {"agree": 2, "disagree": 0}, "on_each_pair's_order": {"agree": 0, "disagree": 0, "too_close_to_tell": 1}, "mean_difference": 0.2, "mean_absolute_difference_as_percent_of_the_mean_size": 1.2, "mean_absolute_difference_in_changes_between_members_as_percent_of_their_mean_size": null}, "PBEsol against r²SCAN+rVV10": {"on_each_member's_sign": {"agree": 2, "disagree": 0}, "on_each_pair's_order": {"agree": 0, "disagree": 0, "too_close_to_tell": 1}, "mean_difference": 0.5, "mean_absolute_difference_as_percent_of_the_mean_size": 3.0, "mean_absolute_difference_in_changes_between_members_as_percent_of_their_mean_size": null}}}]}